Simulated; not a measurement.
{"formula": "Na5TbW4O16", "space_group": "I4_1/a", "property": "relaxed structure and formation energy", "method": {"name": "r²SCAN", "program": "our DFT code", "known_error": "On compounds of trivalent lanthanides with 4f in the core in our tests, it missed measured volumes by 1.5% and five formation enthalpies by 0.1 eV per atom on average. Its competing phases and elements may have used any of our builds. Put on one zero, their energies agreed within 0.13 meV per atom in nine of ten, but about one magnetic run in fifty ended in another state."}, "notes": ["A learned potential took the relaxation's first steps, and DFT finished it. No distortion of lower symmetry was looked for, except any that an order of spins or orbitals brings, so the crystal may be unstable against one.", "The values with spin–orbit coupling rest on a further run, with no atom moved. All the others leave it out. In our tests on six compounds, our DFT code and VASP differed by 0.01 eV per atom on average in the coupling's effect on the formation energy.", "The hull is built from a list of measured and predicted phases of these elements, in the same method. Most of those were relaxed by a learned potential and then loosely by DFT, which in a few left the potential's cell as it was.", "A label such as Na1 counts that element's sites, in the structure's order.", "The formation energy is relative to bcc Na, hcp Tb (taken without spin, though weak 5d moments would lower that metal by about 20 meV per atom in r²SCAN with 4f frozen), bcc W and O₂ molecules.", "Our list of phases has no other structure of this formula, so none was compared.", "Tb is calculated as trivalent, with its 4f electrons held in the core, so their moment and levels are left out. Its PAW file is pslibrary's, regenerated with an added f projector that was set by agreement with VASP.", "Holding 4f in the core leaves false steps in formation energy from one lanthanide to the next. In our tests against measurement, and relative to La₂O₃, the sesquioxides in plain r²SCAN are bound too weakly by 0.4 eV for each Pr, 0.25 for Nd and 0.1 for Sm, and too strongly by up to 0.1 for Tb to Er and 0.2 for Tm. Gd's and Lu's, with 4f in the valence, are 0.15 and 0.2 too weak on that scale. The steps are smaller in alloys. The energy above the hull mostly cancels these steps. A frozen 4f shell overstates the lanthanides' contraction. In our r²SCAN tests against measured cells, insulators' volumes were typically 2% too large with Pr or Nd and 1 to 2% too small with Dy to Tm, against 0.5% too large with Y, La or Lu. Tb's filled 4f level can really lie above the anions' bands, and narrow the gap greatly. Tb₂O₃'s measured optical gap is 3.8 eV (quoted by Gillen et al., arXiv:1208.0503), while in our test HSE06 gave 5.1 with Tb's 4f shell frozen.", "The gap in r²SCAN is usually too narrow, unless a real 4f level lies inside it.", "Its values with spin–orbit coupling are our DFT code's without it, plus the changes that VASP finds in r²SCAN, since our DFT code can't add it with our PAW files that hold 4f electrons in the core."], "values": {"formation_energy_eV_per_atom": -2.53, "energy_above_hull_meV_per_atom": 0, "band_gap_eV": 5.09, "gap_is_direct": true, "least_direct_gap_eV": 5.09, "density_g_per_cm3": 5.69, "volume_Å3_per_atom": 14.21, "magnetic_order_without_4f_moments": "none", "formation_energy_with_spin_orbit_eV_per_atom": -2.515, "band_gap_with_spin_orbit_eV": 5.03, "least_direct_gap_with_spin_orbit_eV": 5.03, "dimensions_of_bonding": 3, "is_polar": false, "nearest_neighbours_Å": {"W–O": 1.76, "Na–O": 2.29, "Tb–O": 2.37}, "neighbours": {"Na1": "4 O at 2.42 Å [NaO₄ tetrahedron, angles 91 to 119°]", "Na2": "6 O at 2.29 to 2.51 Å", "Tb": "8 O at 2.37 Å [TbO₈ triangular dodecahedron]", "W": "4 O at 1.76 to 1.81 Å [WO₄ tetrahedron, angles 105 to 114°]", "O1": "1 W at 1.78 Å and 3 Na (1 at 2.38, 1 at 2.42 and 1 at 2.51 Å)", "O2 and O3": "1 W at 1.79 to 1.81 Å, 1 Tb at 2.37 Å and 1 Na at 2.33 to 2.40 Å", "O4": "1 W at 1.76 Å and 2 Na at 2.29 and 2.43 Å"}, "shortest_distances_of_other_pairs_Å": {"Na–W": 3.52, "Na–Na": 3.59, "Na–Tb": 3.68, "Tb–W": 3.77, "W–W": 3.94}, "lowest_mixture_of_other_formulas": [{"formula": "Na2WO4", "space_group": "Fd-3m", "share_of_atoms": 0.538, "formation_energy_eV_per_atom": -2.339, "structure_is_from": "the Materials Project"}, {"formula": "NaTbW2O8", "space_group": "C2/c", "share_of_atoms": 0.462, "formation_energy_eV_per_atom": -2.737, "structure_is_by_analogy": true}], "energy_above_that_mixture_meV_per_atom": -7}, "structure": {"origin_choice": 2, "cell": {"a": 11.449, "c": 11.274}, "sites": [["Na", "4a", 0, 0.25, 0.125], ["Na", "16f", 0.12, 0.0448, 0.8445], ["Tb", "4b", 0, 0.25, 0.625], ["W", "16f", 0.0933, 0.0669, 0.3638], ["O", "16f", 0.03, 0.3982, 0.2748], ["O", "16f", 0.0609, 0.3644, 0.7891], ["O", "16f", 0.0811, 0.4287, 0.5585], ["O", "16f", 0.1836, 0.4652, 0.9811]], "relaxed_in": "r²SCAN", "before_relaxation": {"source": "a calculated one from the Materials Project", "space_group": "I4_1/a", "origin_choice": 2, "cell": {"a": 11.73, "c": 11.618}, "sites": [["Na", "4a", 0, 0.25, 0.125], ["Na", "16f", 0.1219, 0.0454, 0.8418], ["Tb", "4b", 0, 0.25, 0.625], ["W", "16f", 0.0959, 0.0688, 0.3587], ["O", "16f", 0.0269, 0.3994, 0.2716], ["O", "16f", 0.0616, 0.363, 0.7939], ["O", "16f", 0.0847, 0.4329, 0.5648], ["O", "16f", 0.1798, 0.4671, 0.9838]]}}, "notes_on_the_results": {"notes": ["Through its 4 O, Na1 shares corners with 8 Na (Na–O–Na 99 to 116°) and 4 W. Through its 6 O, Na2 shares edges with 2 Na and 1 Tb, and corners with 2 Na (Na–O–Na 99 to 116°) and 6 W. Through its 8 O, Tb shares edges with 4 Na, and corners with 8 W. Through its 4 O, W shares corners with 7 Na and 2 Tb.", "The relaxed crystal is itself among the listed phases, one from the Materials Project, and the Materials Project or the COD lists a sample in its space group.", "No moments survive from a start with parallel spins.", "The band gap is direct, at Γ.", "In VASP's r²SCAN, the gap with spin–orbit coupling is 5.03 eV, against 5.10 eV without it."]}, "run_times": {"relaxation_and_ground_state": ["The learned potential PET-OMat, first guess at the structure, which DFT may not use (52 atoms): 11 s on 4 vCPUs (AMD EPYC).", "Our DFT code, r²SCAN single point, 2 runs (52 atoms): 14 s (16 k-points, spin-polarised) and 15 s (4×4×4 k-mesh) on 16 vCPUs (AMD EPYC).", "Our DFT code, r²SCAN relaxation (52 atoms, 16 k-points, 6 steps): 17 s on 16 vCPUs (AMD EPYC).", "Our DFT code, r²SCAN single point with band energies, 2 runs (52 atoms, 16 k-points): 10 s (bands at 3 k-points) and 24 s (bands at 33 k-points) on 16 vCPUs (AMD EPYC)."]}}